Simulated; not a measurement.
{"formula": "SrInPuCl6", "space_group": "P-31c", "property": "relaxed structure and formation energy", "method": {"name": "r²SCAN+rVV10", "program": "dft", "known_error": "On compounds of Pa to Cm in our tests, with or without rVV10, it missed over 50 measured formation enthalpies by 0.07 to 0.08 eV per atom and 147 volumes by 2.2% on average."}, "notes": ["A learned potential took the relaxation's first steps, and DFT finished it. No distortion of lower symmetry was looked for, except any that an order of spins or orbitals brings, so the crystal may be unstable against one.", "The values with spin–orbit coupling rest on a further run, with no atom moved and the spins started along c. All the others leave it out. With Pa to Cm we haven't tested the coupling's effect on the formation energy against measurement, and it can differ much between functionals and between programs.", "The hull is built from a list of measured and predicted phases of these elements, in the same method. Most of those were relaxed by a learned potential and then loosely by DFT, which in a few left the potential's cell as it was.", "In our tests the cohesive energies of Th to Cm missed by up to 1 eV per atom.", "The density takes Pu's mass number as 244.", "Our list of phases has no other structure of this formula, so none was compared.", "A partly filled 5f shell has several states in r²SCAN, and a calculation can end in one that is up to 0.1 eV per atom above the lowest, with another gap and another ranking of the magnetic orders.", "The moments on plutonium are the spins alone, without the orbital moment, which opposes the spin and is usually as large or larger. The real moments on plutonium, and their order, may be quite different, or they may vanish. With five 5f electrons plutonium's real moment is about 1 μB at most, and with six it is zero, so a larger spin here doesn't mean a larger real moment.", "Plutonium has no stable isotope, so this crystal is radioactive.", "With spin–orbit coupling a gap in r²SCAN+rVV10 is usually too narrow, so it needn't be nearer the real one than the gap without.", "r²SCAN+rVV10 can choose the wrong magnetic order, or give one to a crystal that really has none."], "caution": "Some of these results are doubtful; see the notes after them.", "structure": {"cell": {"a": 7.435, "c": 12.381}, "sites": [["Sr", "2c", "1/3", "2/3", 0.25], ["In", "2b", 0, 0, 0], ["Pu", "2d", "2/3", "1/3", 0.25], ["Cl", "12i", 0.0162, 0.3726, 0.6287]], "relaxed_in": "r²SCAN+rVV10", "before_relaxation": {"source": "a calculated one from the Alexandria database", "space_group": "P-31c", "cell": {"a": 7.484, "c": 13.189}, "sites": [["Sr", "2c", "1/3", "2/3", 0.25], ["In", "2b", 0, 0, 0], ["Pu", "2d", "2/3", "1/3", 0.25], ["Cl", "12i", 0.0183, 0.3718, 0.6361]]}}, "values": {"formation_energy_eV_per_atom": -2.234, "energy_above_hull_meV_per_atom": 87, "cohesive_energy_eV_per_atom": 4.03, "band_gap_eV": 1.11, "gap_is_direct": true, "least_direct_gap_eV": 1.11, "density_g_per_cm3": 3.69, "volume_Å3_per_atom": 32.93, "magnetic_order": "ferromagnetic", "kind_of_order_is_decided_in_this_method": false, "net_moment_μB_per_formula_unit": 5.0, "formation_energy_with_spin_orbit_eV_per_atom": -2.221, "band_gap_with_spin_orbit_eV": 0.95, "dimensions_of_bonding": 3, "is_polar": false, "nearest_neighbours_Å": {"Pu–Cl": 2.73, "Sr–Cl": 2.89, "In–Cl": 3.15}, "neighbours": {"Sr": "6 Cl at 2.89 Å [SrCl₆ octahedron, angles 78 to 95°]", "In": "6 Cl at 3.15 Å [InCl₆ octahedron, angles 83 to 97°]", "Pu": "6 Cl at 2.73 Å [PuCl₆ octahedron, angles 83 to 93°]", "Cl": "1 Pu at 2.73 Å, 1 Sr at 2.89 Å and 1 In at 3.15 Å"}, "lowest_mixture_of_other_formulas": [{"formula": "In2PuCl5", "space_group": "Pnma", "share_of_atoms": 0.444, "formation_energy_eV_per_atom": -1.768, "structure_is_from": "Alexandria"}, {"formula": "SrCl2", "space_group": "Pnma", "share_of_atoms": 0.333, "formation_energy_eV_per_atom": -2.932, "structure_is_by_analogy": true}, {"formula": "PuCl3", "space_group": "P6_3/m", "share_of_atoms": 0.222, "formation_energy_eV_per_atom": -2.514, "structure_is_from": "the Materials Project"}], "energy_above_that_mixture_meV_per_atom": 87}, "notes_on_the_results": {"notes": ["Through its 6 Cl, Sr shares edges with 3 Pu, and corners with 6 In. Through its 6 Cl, In shares corners with 6 Sr and 6 Pu. Through its 6 Cl, Pu shares edges with 3 Sr, and corners with 6 In.", "The formation energy is relative to fcc Sr (ferromagnetic in r²SCAN+rVV10, unlike the real metal; the moments lower that metal by about 8 meV per Sr atom), fcc In, distorted δ-Pu (not its usual form, antiferromagnetic in r²SCAN+rVV10, unlike the real metal) and Cl₂ molecules.", "The SrCl₂ in the mixture lies 9 meV per atom below a measured form, which is in space group Fm-3m (COD 1541509).", "The magnetic order is undecided, since the lowest states are too close to rank with confidence. The spins lie 7.4 Å or more apart and hardly couple, so they would be paramagnetic at all but the lowest temperatures.", "A distortion to a lower symmetry strains the crystal by up to 0.4% and shifts atoms by up to 0.02 Å, which is averaged out in the structure that is given.", "The band gap is direct, at M. Both edges of the gap belong to the majority spin. The valence bands are as high at Γ, to within 0.01 eV. r²SCAN puts the filled 5f levels of plutonium too high and the empty ones too low, so the real gap may be much wider than r²SCAN's, as it was by 1.5 to 2 eV in our tests of three dioxides."]}, "run_times": {"relaxation_and_ground_state": ["The learned potential PET-OMat, first guess at the structure, which DFT may not use (18 atoms): 7 s on 4 vCPUs (Intel Xeon).", "r²SCAN+rVV10 single point (18 atoms, 18 k-points, spin-polarised): 3.0 min on 4 vCPUs (Intel Xeon).", "r²SCAN+rVV10 single point, 19 runs (spin-polarised): from 23 s (18 atoms, 32 k-points, light settings) to 3.7 min (18 atoms, 60 k-points) on 16 vCPUs, summing to 29 min.", "r²SCAN+rVV10 relaxation, 5 runs (spin-polarised): from 76 s (18 atoms, 75 k-points, 2 steps) to 11 min (36 atoms, 45 k-points, 2 steps) on 16 vCPUs, summing to 27 min.", "r²SCAN+rVV10 relaxation (36 atoms, 9 k-points, spin-polarised, 7 steps): 32 min on 32 vCPUs (Intel Xeon).", "r²SCAN+rVV10 relaxation, with its SCF unconverged (36 atoms, 9 k-points, spin-polarised): 4.9 min on 16 vCPUs (Intel Xeon).", "r²SCAN+rVV10 single point with band energies, 3 runs (18 atoms, spin-polarised): from 66 s (12 k-points, bands at 14 k-points) to 2.5 min (60 k-points, bands at 56 k-points) on 16 vCPUs (Intel Xeon), summing to 5.9 min.", "r²SCAN+rVV10+SOC single point with band energies, 2 runs (18 atoms, 12 k-points): 8.2 min (bands at 14 k-points) and 52 min (with a search for the band edges over many further k-points) on 16 vCPUs (Intel Xeon).", "Together these used 51 vCPU-hours."]}}